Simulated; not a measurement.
{"formula": "NpCo2Ge2", "space_group": "I4/mmm", "property": "plasma frequency and Fermi velocity", "method": {"name": "r²SCAN", "program": "The DFT code and BoltzTraP2 26.3.1", "known_error": "In our tests on 28 metals, its plasma frequencies missed the measured ones by 13% in the median and were mostly too high, most of all in the magnets Fe and FeSn, at 1.7 and 2.6 times the measured."}, "notes": ["BoltzTraP2 interpolated the bands from 970 irreducible k-points. The sums over the Fermi surface are at 300 K, without spin–orbit coupling, averaged over magnetic domains. The plasma frequency is Drude's, unscreened. All electrons are taken to have one mean free path λ, which isn't calculated. Correlations that make electrons heavier are left out.", "In reality an actinide's 5f bands are much changed by spin–orbit coupling and by correlation, which are left out, so these figures are only a rough guide wherever those bands reach the Fermi level.", "These are the figures of the magnetic order that is given, and can change much with that order.", "The remaining notes are on the crystal's structure and ground state.", "A partly filled 5f shell has several states in r²SCAN, and a calculation can end in one that is up to 0.1 eV per atom above the lowest, with another gap and another ranking of the magnetic orders. In our tests, r²SCAN's volumes for metals with moments on uranium, plutonium or americium ran from 6% too small to 15% too large.", "The ground state's moments on neptunium are the spins alone, without the orbital moments that spin–orbit coupling brings. The real moments on neptunium, and their order, may be quite different, and in many such metals they vanish.", "DFT can miss strong correlation in the 5f bands of neptunium, so the real states at the Fermi level may be quite different.", "r²SCAN can give a metal moments that are too large, or that the real one lacks, and can choose the wrong order."], "caution": "The crystal's structure or ground state is in some doubt; see the notes after the results.", "values": {"plasma_frequency_eV": 3.06, "rms_fermi_velocity_1e5_m_per_s": 3.4, "resistivity_times_mean_free_path_1e-16_ohm_m2": 18.6, "lowest_plasma_frequency_eV": 2.85, "highest_plasma_frequency_eV": 3.44, "resistivity_times_mean_free_path_along_best_axis_1e-16_ohm_m2": 15.2, "resistivity_times_mean_free_path_along_worst_axis_1e-16_ohm_m2": 20.8}, "structure": {"cell": {"a": 4.082, "c": 9.753}, "sites": [["Np", "2a", 0, 0, 0], ["Co", "4d", 0, 0.5, 0.25], ["Ge", "4e", 0, 0, 0.3682]], "relaxed_in": "r²SCAN", "starting_structure": "a calculated one from the Materials Project"}, "ground_state": {"method": "r²SCAN", "program": "dft", "energy_above_hull_meV_per_atom": 0, "magnetic_order": "antiferromagnetic"}, "notes_on_the_results": {"notes": ["The plasma frequency is 2.85 eV in the ab plane and 3.44 along c, with a root mean square of 3.06. On their own k-mesh, these sums have 0.50 states per eV and atom at the Fermi level.", "The resistivity times λ is 20.8 × 10⁻¹⁶ Ω m² in the ab plane and 15.2 along c, with a harmonic mean of 18.6.", "The remaining notes are on the crystal's structure and ground state.", "In its magnetic order, a distortion strains the crystal by up to 1.6% and shifts atoms by up to 0.02 Å, which is averaged out in the structure that is given."]}, "run_times": {"this_property": ["r²SCAN single point with band energies, 6 runs (10 atoms, 576 k-points, spin-polarised): from 5.7 min (bands at 320 k-points) to 11 min (bands at 391 k-points) on 32 vCPUs (AMD EPYC), summing to 50 min.", "BoltzTraP2, band interpolation and Boltzmann transport, 3 runs (10 atoms, 12 bands): from 5 s (136 irreducible k-points) to 11 s (970 irreducible k-points) on 4 vCPUs (Intel Xeon), summing to 21 s.", "Together these used 27 vCPU-hours."]}}